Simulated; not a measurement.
{"step": "NH2* + O* → NH* + OH*", "face": "tetragonal MoSi₂(112)", "about": "Part of a network of reactions for the thermal atomic layer deposition of MoSi2 on itself. The slab was cut from the crystal at rev-vdW-DF2's lattice (a = 3.215, c = 7.867 Å), and is 8.3 Å thick, with its lowest 57% of atoms held and Si outermost. In rev-vdW-DF2 it had the lowest surface energy of 19 endings of 9 low-index faces that aren't polar, each in its smallest cell, at chemical potentials midway between those of the film's equilibria with its two neighbouring solids. In rev-vdW-DF2's tests of this slab with Cl, CO and an adatom, a finer k-mesh than the energies' moved an energy of adsorption by up to 0.02 eV (1.8%), a wider cell (where the site was the same) by 0.03 eV (2.3%), and more held layers by 0.09 eV (7.4%), where the percentages are of those energies' mean size. Its outer atoms shift off their symmetric places, in patterns that lie within 0.02 eV a cell of one another. The film is taken to be this form of the crystal, though it may grow in another, or be amorphous.", "method": "Plane-wave PAW DFT in our DFT code. rev-vdW-DF2 made the structures and vibrations, from starts that learned potentials proposed, and r²SCAN+rVV10, optB88-vdW and RPBE are single points on those structures. optB88-vdW is close kin to rev-vdW-DF2, so their agreement shows little, and RPBE has no dispersion, so it binds large fragments too weakly. A star marks what is adsorbed. Each fragment is alone in its cell on a clean face, where a film that grows is crowded and rough. Energies are electronic, with no zero-point energy unless they say so. The slab is Mo24Si60, with its lowest 48 atoms held, in a cell of 1.24 nm² by 22.5 Å, with a dipole correction. Its k-mesh is 2×2 shifted for structures and 3×3 for energies, which are extrapolated from a Gaussian smearing of 0.2 eV. Each energy had a search for lower electronic states. rev-vdW-DF2's also tested for a magnet, and the other methods have spin only where it found one. Wavenumbers are with the slab held still, so by the reduced mass the stretch of a bond to one of its atoms is too low, by up to about half where that atom is much the lighter. Reactants and products are each at their lowest found, and apart, from runs that aren't among those timed here. Atoms count as bonded within 1.22 times the sum of their covalent radii plus 0.1 Å, and hollows of different stacking aren't told apart.", "search": "The learned potential PET-MAD began 18 scans and 40 guesses with the bonds half made, and refined the lowest, which it also tried at 24 other places. Another learned potential climbed from 32 copies of the lowest tops. DFT tried 3 of the lowest paths, and a lower one may exist. Moves between sites and conformers are taken to be faster than the step. One calculator jumped between all these structures, which is the likely cause of any warning on its trajectory's energy.", "known_errors": ["Against 15 barriers of small molecules on Ru, Rh, Ir and NiAl, derived from measurements (three are those of functionals that match molecular beams, one of them RPBE), the mean absolute error was 0.41 eV (46% of the mean size) in rev-vdW-DF2, 0.50 (55%) in r²SCAN+rVV10, 0.35 (39%) in optB88-vdW and 0.16 (18%) in RPBE. On average rev-vdW-DF2 put the 7 from the gas 0.56 eV (77%) too low, the 5 splittings on the surface 0.29 eV (31%) too low and the 3 recombinations 0.28 eV (22%) too high. In rev-vdW-DF2, 29 differences between them of over 0.2 eV (0.87 on average) were 58% off, and 86% had the right sign. So rev-vdW-DF2 missed our pass mark (0.2 eV and 25%, with differences under 50% off and 85% right in sign). RPBE met it. Trends between faces are barely tested. No measured case had a halogen, a precursor or a large ligand, or was on Mo or a silicide.", "A random 162 steps were searched again on PET-MAD alone, about three times as hard and from another seed. In rev-vdW-DF2 its top was over 0.1 eV lower (about 14% of a typical barrier) in 24, and that much higher in 11. Only 10 of the lower ones were converged saddles that lead to the products, and those were at most 0.5 eV lower.", "As a test of the program alone, VASP made r²SCAN+rVV10 single points on the same structures for 1099 steps of smaller fragments without spin. Its barriers differed from our DFT code's by a mean 0.004 eV (0.6% of their mean size), and by at most 0.03."], "outcome": "The top is a saddle that was converged on DFT's forces, with a negative curvature along its mode. DFT relaxations from its two sides gave the structures before and after it. Those could stop at 0.05 eV/Å, so either may be a shelf and no true minimum.", "top_above_the_reactants_eV": {"rev-vdW-DF2": 1.1, "r²SCAN+rVV10": 1.16, "optB88-vdW": 1.16, "RPBE": 1.12, "range": "0.06 eV, 5% of their mean size (0.06 eV without RPBE)"}, "reaction_energy_eV": {"rev-vdW-DF2": -0.05, "r²SCAN+rVV10": -0.07, "optB88-vdW": 0.0, "RPBE": -0.04, "range": "0.07 eV, of values near zero (0.07 eV without RPBE)", "signs": "too near zero to tell"}, "rates": {"about": "By transition-state theory, at kT/h over the highest in free energy of the top and the two sides, with no tunnelling, diffusion or count of equivalent paths. Where two fragments meet, a constant is per site, and is to be multiplied by both coverages. The adsorbate's atoms vibrate harmonically on a rigid slab, with imaginary modes and those under 50 cm⁻¹ raised to that, which understates the entropy of what is loosely bound.", "°C": [200, 300, 400], "forward": {"rev-vdW-DF2_zero_point_change_to_the_top_eV": -0.1, "rev-vdW-DF2_prefactor_over_the_top_at_300_°C_per_s": "1.3e+12", "log10_rate_constant_per_s": {"rev-vdW-DF2": [1.5, 3.3, 4.6], "r²SCAN+rVV10": [0.8, 2.7, 4.1], "optB88-vdW": [0.8, 2.7, 4.1], "RPBE": [1.2, 3.1, 4.4], "range": [0.7, 0.6, 0.5], "range_without_RPBE": [0.7, 0.6, 0.5]}}, "backward": {"rev-vdW-DF2_zero_point_change_to_the_top_eV": -0.11, "rev-vdW-DF2_prefactor_over_the_top_at_300_°C_per_s": "3.0e+12", "log10_rate_constant_per_s": {"rev-vdW-DF2": [1.4, 3.3, 4.7], "r²SCAN+rVV10": [0.5, 2.6, 4.0], "optB88-vdW": [1.2, 3.2, 4.6], "RPBE": [1.2, 3.1, 4.5], "range": [0.9, 0.7, 0.7], "range_without_RPBE": [0.9, 0.7, 0.7]}}}, "in_rev-vdW-DF2": {"apart": {"NH2*": "N to 1 Si", "O*": "O to 1 Mo and 2 Si", "NH*": "N to 1 Mo and 2 Si", "OH*": "O to 1 Si"}, "along_the_path": {"before": {"eV_against_the_top_on_the_structures_mesh": -0.1, "parting_N1–H2_Å": 1.05, "forming_H2–O4_Å": 1.88, "bonded": "N to 2 Si; O to 1 Si"}, "top": {"eV_against_the_top_on_the_structures_mesh": 0.0, "parting_N1–H2_Å": 1.25, "forming_H2–O4_Å": 1.3, "bonded": "N to 2 Si; O to 1 Si"}, "after": {"eV_against_the_top_on_the_structures_mesh": -1.14, "parting_N1–H2_Å": 4.59, "forming_H2–O4_Å": 0.97, "bonded": "N to 1 Mo and 2 Si; O to 1 Si"}}, "at_the_top": {"bonds_to_the_slab_Å": {"N1–Si(s)": [1.88, 1.88], "O4–Si(s)": [1.6]}, "own_bonds_Å": {"N1–H2": 1.25, "N1–H3": 1.03}, "bader_charge_e": -2.22, "bader_charges_e": {"N1": -1.71, "H2": 0.54, "H3": 0.38, "O4": -1.43}, "work_function_eV": {"clean": 4.58, "with_it": 4.73}, "largest_move_of_a_slab_atom_Å": 0.32, "wavenumbers_cm-1": "1056i 148 223 324 455 622 782 830 882 1358 1469 3316", "structure_Å": "N1 0.00 0.00 1.06; H2 1.12 -0.40 1.45; H3 -0.70 -0.27 1.77; O4 2.14 -1.18 1.60; Si(s) -0.36 -1.15 -0.39; Si(s) -0.70 1.42 0.04; Si(s) 2.50 -1.79 0.16"}}, "run_times": ["a search for a fragment's poses with the learned potential PET-MAD (87 atoms): 140 s on 16 vCPUs (AMD EPYC).", "a search for a step's saddles with the learned potential PET-MAD (88 atoms): 1,251 s on 16 vCPUs (AMD EPYC).", "rev-vdW-DF2 search for a saddle and its ends in our DFT code, with the learned potential PET-MAD choosing the steps (88 atoms): 817 s on 16 vCPUs (AMD EPYC).", "rev-vdW-DF2 relaxation of a slab in our DFT code (84 atoms): 23 s on 16 vCPUs (AMD EPYC).", "rev-vdW-DF2 single point on a slab in our DFT code, with a search for lower electronic states, 3 runs (84 to 88 atoms): 14 to 351 s each on 16 vCPUs (AMD EPYC).", "r²SCAN+rVV10 single point on a slab in our DFT code, with a search for lower electronic states, 2 runs (84 to 88 atoms): 67 to 170 s each on 16 vCPUs (AMD EPYC, Intel Xeon).", "optB88-vdW single point on a slab in our DFT code, with a search for lower electronic states, 2 runs (84 to 88 atoms): 36 to 45 s each on 16 vCPUs (AMD EPYC).", "RPBE single point on a slab in our DFT code, with a search for lower electronic states, 2 runs (84 to 88 atoms): 15 to 43 s each on 16 vCPUs (AMD EPYC).", "searches for saddles and their ends with a learned potential, and not DFT (88 atoms): 45 s on one shared H100.", "rev-vdW-DF2 force constants of an adsorbate by finite differences in our DFT code (88 atoms): 377 s on 16 vCPUs (AMD EPYC)."]}